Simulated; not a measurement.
{"formula": "PtVSe4", "space_group": "Cm", "property": "Bader charges", "method": {"name": "r²SCAN+rVV10, with Bader's analysis of the density", "program": "our DFT code", "known_error": "In our tests on over 100 crystals, our DFT code's and VASP's mean charges of an element differed by 0.01 e in the median, and by about 0.3 e at most, in perchlorates, where our DFT code's match a calculation with all the electrons."}, "notes": ["Sites are numbered by element in the order of the structure's list, and are given only where an element's atoms differ by 0.05 e or more.", "A Bader charge is not an oxidation state: in a salt it's usually smaller, and in an alloy it also counts how the atoms share the space.", "Our own script averages the atoms' charges, and gives any maximum of the density on a bond between two like atoms of a non-metal or metalloid to those atoms.", "The values leave out spin–orbit coupling.", "The remaining notes are on the crystal's structure and ground state.", "Without a U, the gap in r²SCAN+rVV10 of a compound with moments on an open d shell can be several times too narrow.", "r²SCAN+rVV10 can choose the wrong magnetic order, or give one to a crystal that really has none."], "values": {"mean_charges_e": {"Pt": 0.07, "V": 1.42, "Se": -0.37}, "charges_of_unlike_sites_e": {"Se1": -0.46, "Se2": -0.19, "Se3": -0.32, "Se4": -0.52}, "mean_basin_volumes_Å3": {"Pt": 17.3, "V": 9.7, "Se": 25.6}}, "structure": {"cell": {"a": 12.399, "b": 3.594, "c": 5.891, "beta": 100.22}, "sites": [["Pt", "2a", 0, 0, 0], ["V", "2a", 0.4957, 0, 0.5766], ["Se", "2a", 0.1052, 0, 0.4051], ["Se", "2a", 0.3929, 0, 0.1501], ["Se", "2a", 0.6331, 0, 0.9112], ["Se", "2a", 0.8625, 0, 0.6248]], "relaxed_in": "r²SCAN+rVV10", "starting_structure": "a calculated one from the Alexandria database"}, "ground_state": {"method": "r²SCAN+rVV10", "program": "our DFT code", "energy_above_hull_meV_per_atom": 49, "magnetic_order": "ferromagnetic"}, "run_times": {"this_property": ["Our DFT code, r²SCAN+rVV10 single point with Bader charges (6 atoms, 384 k-points, spin-polarised): 36 s on 16 vCPUs (AMD EPYC)."]}}